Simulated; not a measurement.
{"formula": "ZnF2", "space_group": "P4_2/mnm", "property": "point defect", "of": {"defect": "Mg on Zn's site"}, "method": {"name": "r²SCAN supercell at one k-point, searched from several starting structures in PBEsol, corrected for its size, and set against HSE06's band edges", "program": "VASP 6.6.1, with our DFT code for the band edges and the permittivity, and pydefect 0.10.1 for the correction", "known_error": "This sort of defect wasn't checked systematically, but donors' levels deeper than 0.1 eV were 0.4 eV from measured ones on average, and anion vacancies' 0.6 eV; formation energies were 0.5 eV off for Schottky and Frenkel pairs, nearly all in halides, and a like calculation of neutral oxygen vacancies was 0.8 eV off."}, "notes": ["Charges from +2 to −2 were calculated, in a supercell of 78 atoms whose images lie 9.9 Å apart. There, at one mean-value k-point, away from Γ, VASP relaxed 15 defect structures with PBEsol, and then, with r²SCAN, the best at each charge that the defect held. A relaxation stops, often at its first step in the second functional, once it is predicted to gain under 4 meV more in the first or 8 meV in the second, and that gain is counted. One that runs out of steps may have up to 50 meV left. The size correction (after Kumagai and Oba) uses a static permittivity of 6.4 to 8.1 by axis.", "F₂ is taken as no richer than at 1000 K and 1 bar, and all else is at 0 K.", "An electron that might trap itself beside it wasn't sought. Only the nearest neighbours are listed, so longer bonds may be left out. HSE06 often makes so wide a gap too narrow, by a few tenths of an eV or, in the widest, by over 2 eV, so levels may lie further from one edge or both than is given, and one just inside the true gap may be missed. The edges' error also passes into the formation energies of charged states, and of those with a shallow or localised carrier.", "The remaining notes are on the crystal's structure and ground state.", "The gap of a halide in r²SCAN is typically 25 to 35% too narrow, by our tests."], "caution": "Some of these results are doubtful; see the notes after them.", "structure": {"cell": {"a": 4.703, "c": 3.127}, "sites": [["Zn", "2a", 0, 0, 0], ["F", "4f", 0.3032, 0.3032, 0]], "relaxed_in": "r²SCAN", "starting_structure": "a measured one from the Crystallography Open Database"}, "values": {"host_band_gap_eV": 6.15, "stable_charges": [0], "transition_levels": [], "formation_energy_with_fermi_level_at_valence_band_top_eV": {"0": -0.11}, "formation_energy_with_fermi_level_in_mid_gap_eV": -0.11, "growth_for_these_energies": {"favours_the_defect": "most", "chemical_potentials_from_elements_at_0_K_eV": {"Mg": -3.73, "Zn": 0.0}, "in_equilibrium_with": ["solid MgF₂ from the Materials Project"]}}, "ground_state": {"method": "r²SCAN", "program": "our DFT code", "energy_above_hull_meV_per_atom": 0, "magnetic_order": "none"}, "notes_on_the_results": {"notes": ["Its formation energy is below zero at every Fermi level, so either the crystal takes up this defect in bulk, or a competing phase that would limit it isn't listed.", "Aligned by the mean electrostatic potential, HSE06's valence-band top lies 1.40 eV below r²SCAN's, and its conduction-band bottom 0.54 eV above r²SCAN's, whose gap is 4.22 eV with the supercell's settings. Unless it is said below, a deep level stays put while those edges move, so its depth changes by that edge's shift.", "At a charge of 0, it has 6 F at 1.99 Å, where Zn had 6 F at 2.03 Å. At a charge of +1 the defect has the localised hole. 57% of its orbital is on one Zn, with 36% in all on four F nearby. The Zn's 6 bonds to F, of 2.02 to 2.05 Å, shorten by between 0.01 and 0.18 Å.", "The following capture's numbers are only for information, and aren't settled, since the energy of one of its two charges isn't. At a charge of +1 the defect can capture an electron from the conduction-band bottom, which frees 5.23 eV. The atoms then move, by 2.3 amu^½ Å in mass-weighted distance, and give 1.53 eV to phonons, so the emission peaks at 3.69 eV. Of that relaxation, 0.51 eV is the correction for the cell's size, mostly for the ions' polarisation beyond it. The motion and its forces are only those within the cell. By the forces that set off that motion, the phonons' mean energy is 61 meV, and so the Huang–Rhys factor is 25. That makes the band 0.72 eV wide at half its height in the cold, and 0.79 eV at 300 K. The two states' parabolas cross 2.2 eV up, which is the classical barrier to capture without light. Any error in HSE06's gap passes into these energies.", "A hole traps itself beside it by 0.93 eV, and in the perfect crystal by 0.93 eV, so the defect hardly binds it, and the energy and levels at a charge of +1 aren't counted.", "These numbers aren't settled, and are only for information. With the Fermi level at the valence-band top, the formation energy came out at −1.04 eV at a charge of +1. A localised carrier's energy is from an orbital of the distorted cell without it, and moves with its band edge from r²SCAN to HSE06. Counted from the valence-band top, the runs put the level (+1/0) at 0.93 eV."]}, "run_times": {"this_property": ["Our DFT code, r²SCAN single point (6 atoms, 128 k-points): 5 s on 4 vCPUs (AMD EPYC).", "Our DFT code, HSE06 single point with band energies (6 atoms, 64 k-points, bands at 2 k-points): 11 s on 16 vCPUs (AMD EPYC).", "Our DFT code, r²SCAN single point with band energies (6 atoms, 250 k-points, bands at 4 k-points): 6 s on 4 vCPUs (AMD EPYC).", "Our DFT code, r²SCAN DFPT Γ-point phonons, permittivity and Born charges with their ground state (6 atoms, 128 k-points, further k-points of its own for the field's response): 23 s on 4 vCPUs (AMD EPYC).", "pydefect, finite-size charge corrections, 15 runs: 2 to 3 s each on 4 vCPUs (AMD EPYC), summing to 36 s.", "Its runs, timed or not, include those on the perfect crystal, and any on an element, but not those behind its hull of competing phases."]}}